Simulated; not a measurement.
{"formula": "TiCo2Zn", "space_group": "P4/mmm", "property": "optical response and colour of a metal", "method": {"name": "r²SCAN", "program": "dft", "known_error": "In our tests on 21 metals, its reflectance near 633 nm missed the measured one by 4 percentage points in the median, but by 19 to 28 in copper, TiN and AuAl₂, and in an earlier test by 38 in VN."}, "notes": ["The spectrum is that of independent particles, without local fields or spin–orbit coupling. The free electrons' damping isn't calculated, but taken as 0.1 eV. The transitions between bands are smeared by 0.1 eV, and their lifetimes, which would smooth peaks and dips, are left out.", "A reflectance is a flat surface's at normal incidence, and the colour is that of its mirror reflection in daylight. They and ε are means over polarisations. The film is free-standing and has that mean ε, and the sunlight is AM1.5G. The sphere is far smaller than the wavelength, and a value for a range is a mean over photon energy. The dip is the lowest clear local minimum from 390 to 750 nm, and its place is only rough.", "These are the figures of the magnetic order that is given, and can change much with that order. The plasma energy and colour can be far off if the moments are false.", "The lowest plasmon is taken as the first energy at which ε₁ rises through zero with an ε₂ under 2, or under 5 if that zero is sharp. The strongest peak of energy loss can lie far higher. Over 8 eV ε₁ often grazes zero, so the plasmon can be many eV wide, and another zero could have counted. Its energy hasn't been tested against measurement.", "The remaining notes are on the crystal's structure and ground state.", "r²SCAN puts the magnetic metals Cr, Fe and Co too low in energy beside many of their compounds, so one that has been made can seem unstable, most of all where that element is among its competing phases.", "r²SCAN can give a metal moments that are too large, or that the real one lacks, and can choose the wrong order."], "values": {"unscreened_plasma_energy_of_free_electrons_eV": 3.6, "least_unscreened_plasma_energy_over_polarisations_eV": 1.33, "polarisation_of_plasmon_and_onset": "across c", "lowest_plasmon_eV": 14.57, "interband_onset_eV": null, "reflectance_percent": {"450 nm": 52, "550 nm": 56, "633 nm": 59, "650 nm": 59}, "permittivity_at_633_nm": {"ε1": 6.5, "ε2": 31}, "dip_in_reflectance": {"wavelength_nm": 500, "reflectance_percent": 51}, "interband_ε2": {"0.5 eV": 12, "0.75 eV": 6.3, "1 eV": 7.9, "1.25 eV": 22, "1.5 eV": 30, "2 eV": 30, "3 eV": 22, "5 eV": 9.7}, "colour_CIELAB": {"L*": 79, "a*": 2, "b*": 3, "C*": 4}, "sunlight_absorbed_by_an_opaque_piece_percent": 45, "daylight_through_a_10_nm_film_percent": 17, "width_of_hyperbolic_range_eV": 0.45, "absorption_of_a_small_sphere_in_water_um2_per_um3": {"400 to 700 nm": 9.7, "700 to 1350 nm": 2.9}, "mean_interband_ε2_from_800_to_2500_nm": 15}, "structure": {"cell": {"a": 2.975, "c": 5.607}, "sites": [["Ti", "1a", 0, 0, 0], ["Co", "2h", 0.5, 0.5, 0.2505], ["Zn", "1b", 0, 0, 0.5]], "relaxed_in": "r²SCAN", "starting_structure": "a calculated one from the Open Quantum Materials Database"}, "ground_state": {"method": "r²SCAN", "program": "dft", "energy_above_hull_meV_per_atom": 13, "magnetic_order": "antiferromagnetic"}, "notes_on_the_results": {"notes": ["The free electrons' plasma energy is 3.60 eV (4.3 across c and 1.3 along c). The plasmon is given for light polarised across c, where the crystal conducts best. That polarisation's ε₁ first rises through zero at 0.87 eV, but with an ε₂ of 8.9 that is too damped to count as a plasmon. The lowest zero that is sharp, or has little loss, is the plasmon at 14.57 eV.", "Up to 8 eV, the mean ε₂ of the transitions between bands has a local peak of 34 at 1.8 eV. For light polarised across c, the ε₂ of the transitions between bands is already over 1 at 0.3 eV, the lowest energy that is looked at, so no onset is given. A clear window, in which it stays under 1 just above the plasmon, is looked for only where the plasmon lies under 5 eV.", "At 633 nm, by axis, ε is 13 + 29i across c and −6.9 + 36i along c. Depending on the polarisation, it reflects 55% across c and 66% along c, a contrast of 11 points.", "Between 0.5 and 5 eV, a small sphere of it in water absorbs with its most prominent peak at 0.84 eV, where its cross-section for each volume is 6.5 μm² per μm³ and ε is −2.4 + 9.2i for the polarisation that absorbs most. By 5 eV that cross-section has risen further, to 55. The sphere's plasmon needs ε₁ near −3.5 and a small ε₂.", "From 0.3 eV, the lowest energy that is looked at, to 0.75 eV the crystal is hyperbolic: ε₁ is negative for one polarisation and positive for another, and in both larger in size than ε₂. The loss matters least at 0.48 eV, where ε is −64 + 32i across c and 29 + 7.3i along c. Its upper end is set by the negative ε₁, and just beyond it ε is −10 + 11i across c.", "The remaining notes are on the crystal's structure and ground state.", "The crystal lies 13 meV per atom above another structure of this formula, one from the Materials Project in space group Fm-3m."]}, "run_times": {"this_property": ["r²SCAN single point with independent-particle optics (4 atoms, 4,096 k-points, 62 bands, k·p interpolation between the k-points, spin-polarised): 4.0 min on 4 vCPUs (Intel Xeon)."]}}